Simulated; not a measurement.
{"formula": "LaRh6Ge3Sb", "space_group": "P-6m2", "property": "orbital make-up of the electronic states", "method": {"name": "r²SCAN, with Löwdin's projections of the states", "program": "our DFT code", "known_error": "In our tests on 61 crystals, our DFT code and VASP agreed within 0.05 eV on a centre and 1 point on a share nine times in ten, but another choice of orbitals often changes a share by 10 to 60% of itself, and typically moves a centre by 0.1 eV, or by 0.3 for an early metal's d and 0.7 for a metal's p."}, "notes": ["Our DFT code projects the states on free atoms' orbitals, made orthogonal by Löwdin's method, and our own script averages over energy, so counts and shares are approximate.", "A shell's centre is the mean energy of the middle 80% of its filled states, over all its element's atoms, and its marks are the means around their 10% and 90% points. Its count includes its share of the bonds, so a formally empty shell has one too.", "Energies are from the Fermi level, and states are counted down to −12 eV, or −17 for La 5d, Ge 4s, Ge 4p, Sb 5s and Sb 5p. A shell may have gaps between its marks, so its centre is a mean and needn't be a level. Weight in a distant band can pull a mark far out, and the centre too.", "Densities of states are of both spins, and are converged to about 5%, except beside narrow peaks and in dips. Those at the Fermi level are averaged over about 0.1 eV, so beside a steep edge they take in its tail.", "The rest of the states lies in shells that aren't named, such as most elements' outer s, or in no orbital, as between the atoms. Most metals' empty p shells aren't projected on, so their neighbours' counts and shares take in part of that weight.", "The d shell of La is wide enough to take in part of the neighbours' states, so its weight in the filled states and at the Fermi level can be too high.", "The f shell of La is empty in the free atom, so its count is mixed in from other states, and its weight in the filled states and at the Fermi level depends much on the projection.", "These states are calculated without spin–orbit coupling, which would split Sb 5p."], "structure": {"cell": {"a": 7.306, "c": 3.924}, "sites": [["La", "1a", 0, 0, 0], ["Rh", "3j", 0.5376, 0.4624, 0], ["Rh", "3k", 0.1953, 0.8047, 0.5], ["Ge", "3k", 0.8006, 0.1994, 0.5], ["Sb", "1c", "1/3", "2/3", 0]], "relaxed_in": "r²SCAN", "starting_structure": "a calculated one from the Open Quantum Materials Database"}, "values": {"filled_shells": {"La 5d": {"electrons_per_atom": 2.1, "centre_eV": -2.99, "lower_mark_eV": null, "upper_mark_eV": -0.6}, "La 4f": {"electrons_per_atom": 0.2, "centre_eV": -1.98, "lower_mark_eV": -4.8, "upper_mark_eV": -0.5}, "Rh 4d": {"electrons_per_atom": 8.4, "centre_eV": -2.7, "lower_mark_eV": -5.0, "upper_mark_eV": -1.1}, "Ge 4s": {"electrons_per_atom": 1.4, "centre_eV": -9.28, "lower_mark_eV": -11.0, "upper_mark_eV": -4.6}, "Ge 4p": {"electrons_per_atom": 2.6, "centre_eV": -3.89, "lower_mark_eV": -6.8, "upper_mark_eV": -1.3}, "Sb 5s": {"electrons_per_atom": 1.5, "centre_eV": -10.98, "lower_mark_eV": -11.8, "upper_mark_eV": -4.9}, "Sb 5p": {"electrons_per_atom": 3.1, "centre_eV": -5.14, "lower_mark_eV": -6.3, "upper_mark_eV": -2.0}}, "states_at_the_fermi_level_per_eV_per_atom": 0.4, "mean_states_per_eV_per_atom_in_ranges_from_the_fermi_level": {"−1.5 to 0 eV": 0.7, "−0.3 to 0 eV": 0.35, "0 to 0.3 eV": 0.43, "0 to 1.5 eV": 0.44}, "shares_at_the_fermi_level_percent": {"Rh 4d": 61, "Ge 4p": 14, "La 5d": 10, "Sb 5p": 4, "Ge 4s": 3, "Sb 5s": 2, "La 4f": 1, "the rest": 6}, "states_at_the_fermi_level_per_eV_per_atom_of_its_element": {"La 5d": 0.44, "La 4f": 0.059, "Rh 4d": 0.45, "Ge 4s": 0.045, "Ge 4p": 0.2, "Sb 5s": 0.069, "Sb 5p": 0.17}}, "ground_state": {"method": "r²SCAN", "program": "our DFT code", "energy_above_hull_meV_per_atom": 21, "magnetic_order": "none"}, "notes_on_the_results": {"notes": ["Part of La 5d lies far down, among the s bands, which pull its lower mark down to −7.8 eV, so that isn't given as a value.", "Within 1.5 eV of the Fermi level the density of states, per eV and atom and averaged over about 0.1 eV, is highest (1.79) at the lower end of that range. Within 1.5 eV of the Fermi level it is lowest (0.26) at +1.00 eV."]}, "run_times": {"this_property": ["Our DFT code, r²SCAN single point with density of states (11 atoms, 324 k-points, 2,057-point k-mesh for the density of states): 29 s on 16 vCPUs (AMD EPYC)."]}}